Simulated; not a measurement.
{"formula": "CaMn2ZrO6", "space_group": "R3", "property": "band gap and magnetic moments under pressure", "method": {"name": "r²SCAN+U (U = 1.7 eV on Mn), from cells of slightly less and more volume with the shape and atoms relaxed, at 0 K", "program": "dft", "known_error": "In our tests of r²SCAN on nine mostly stiff crystals without moments, the gap's dE/d ln V was on average 1.0 eV from the measured one and its dE/dP 7 meV per GPa, though a soft crystal's error per GPa can be many times that, and those tests say nothing of a magnet's slopes."}, "notes": ["The remaining notes are on the crystal's structure and ground state.", "In our tests on oxides, the gap in r²SCAN with a U missed measured ones by 0.5 eV on average, and was about as often too wide as too narrow.", "r²SCAN+U can choose the wrong magnetic order, or give one to a crystal that really has none."], "values": {"gap_slope_with_pressure_meV_per_GPa": -30.4, "gap_slope_with_log_volume_eV": 4.16, "least_direct_gap_slope_with_log_volume_eV": 4.78, "log_moment_slope_with_log_volume": 0.14, "hydrostatic_bulk_modulus_GPa": 137}, "structure": {"cell": {"a": 5.314, "c": 14.244}, "sites": [["Ca", "3a", 0, 0, 0], ["Mn", "3a", 0, 0, 0.2171], ["Mn", "3a", 0, 0, 0.7273], ["Zr", "3a", 0, 0, 0.516], ["O", "9b", 0.0452, 0.3625, 0.7988], ["O", "9b", 0.0833, 0.7438, 0.287]], "relaxed_in": "r²SCAN+U (U = 1.7 eV on Mn)", "starting_structure": "a calculated one from the Alexandria database"}, "ground_state": {"method": "r²SCAN+U", "program": "dft", "energy_above_hull_meV_per_atom": 74, "band_gap_eV": 0.72, "magnetic_order": "ferromagnetic"}, "notes_on_the_results": {"notes": ["With 2% less and more volume (steps of 0.02 in ln V), and the shape and atoms relaxed, in the same magnetic order, the pressure changes by +2.84 and −2.62 GPa, which is a bulk modulus of 137 GPa. Each 1% of volume changes a by 0.20% and c by 0.60%.", "The r²SCAN+U gap changes by −81 meV when squeezed and by +85 meV when stretched, so dE/d ln V is 4.16 eV and dE/dP is −30.4 meV per GPa.", "The least direct gap changes by −95 meV when squeezed and by +97 meV when stretched, so its dE/d ln V is 4.78 eV and its dE/dP is −35.0 meV per GPa.", "The integral of the spin density's size, which is 0.85 μB per atom, changes by −0.27% when squeezed and by +0.28% when stretched, so d ln m/d ln V is 0.14. The net moment doesn't change."]}, "run_times": {"this_property": ["r²SCAN+U relaxation in a fixed cell, 5 runs (10 atoms, 7×7×7 k-mesh, spin-polarised): from 15 s (2 steps) to 25 s (6 steps) on 16 vCPUs (AMD EPYC), summing to 97 s.", "r²SCAN+U single point with band energies, 3 runs (10 atoms, 7×7×7 k-mesh, bands at 54 k-points, spin-polarised): 14 to 15 s each on 16 vCPUs (AMD EPYC), summing to 44 s.", "Together these used 38 vCPU-minutes."]}}